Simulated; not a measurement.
{"formula": "RbAg2TiF8", "space_group": "P-1", "property": "effective masses", "method": {"name": "r²SCAN without spin–orbit coupling or phonons, as the bare bands' conductivity masses, averaged over each edge's carriers at 300 K", "program": "The DFT code and BoltzTraP2 26.3.1"}, "notes": ["A carrier's mass is the harmonic mean over directions.", "The distance to the next band is the least at one k-point, among the states within 0.1 eV of the edge.", "A density-of-states mass is that of one band with both spins which would hold as many carriers.", "The moments are held in their order, which a real crystal may have lost at 300 K. Another order, even of nearly the same energy, can halve or double a heavy mass.", "Values are capped at 50 mₑ. A heavier mass is only rough, and the interpolation's noise can make it far too light.", "Coordinates of k are in the reciprocal axes of the conventional cell.", "The remaining notes are on the crystal's structure and ground state.", "r²SCAN can choose the wrong magnetic order, or give one to a crystal that really has none."], "caution": "Some of these results are doubtful; see the notes after them.", "values": {"electron_mass_mₑ": 5.6, "electron_masses_by_direction_mₑ": {"at 10° from [1−11]": 2.4, "at 22° from the normal to the ac plane": 9.0, "at 26° from a": "over 50"}, "electron_density_of_states_mass_mₑ": 6.1, "effective_density_of_conduction_states_at_300_K_per_cm3": 3.8e+20, "conduction_bottom_at": "zone-boundary point k = (0, 0.5, −0.5)", "distance_to_the_next_conduction_band_of_its_spin_eV": 2.2, "distance_to_the_conduction_bottom_of_the_other_spin_eV": 2.27, "hole_mass_mₑ": 8.7, "hole_masses_by_direction_mₑ": {"at 3° from [1−11]": 4.3, "at 28° from [111]": 11, "at 26° from [10−1]": "over 50"}, "hole_density_of_states_mass_mₑ": 6.3, "effective_density_of_valence_states_at_300_K_per_cm3": 4e+20, "valence_top_at": "zone-boundary point k = (0.5, 0, −0.5)", "distance_to_the_next_valence_band_of_its_spin_eV": 0.7, "distance_to_the_valence_top_of_the_other_spin_eV": 0.24}, "structure": {"cell": {"a": 4.868, "b": 5.445, "c": 7.702, "alpha": 102.24, "beta": 98.83, "gamma": 84.42}, "sites": [["Rb", "1a", 0, 0, 0], ["Ag", "2i", 0.4245, 0.4756, 0.7648], ["Ti", "1b", 0, 0, 0.5], ["F", "2i", 0.1264, 0.7703, 0.3065], ["F", "2i", 0.2214, 0.8274, 0.6635], ["F", "2i", 0.2844, 0.2154, 0.5099], ["F", "2i", 0.4593, 0.2694, 0.9858]], "relaxed_in": "r²SCAN", "starting_structure": "a calculated one from the Alexandria database"}, "ground_state": {"method": "r²SCAN", "program": "dft", "energy_above_hull_meV_per_atom": 70, "magnetic_order": "ferromagnetic", "kind_of_order_is_decided_in_this_method": false}, "notes_on_the_results": {"notes": ["Electrons, whose edge lies at the zone-boundary point k = (0, 0.5, −0.5): 2.40 mₑ at 10° from [1−11], 9.03 at 22° from the normal to the ac plane and 220 at 26° from a, with a harmonic mean of 5.65. Their density-of-states mass, that of one band with both spins which would hold as many carriers as all their valleys do, is 6.10 mₑ. At the edge's own wavevector, the next band of its spin lies 2.35 eV higher. Among the states within 0.1 eV of the edge, that vertical distance falls to about 2.20 eV. The other spin's edge lies about 2.27 eV higher.", "Holes, whose edge lies at the zone-boundary point k = (0.5, 0, −0.5): 4.32 mₑ at 3° from [1−11], 10.8 at 28° from [111] and 53 at 26° from [10−1], with a harmonic mean of 8.74. Their density-of-states mass, that of one band with both spins which would hold as many carriers as all their valleys do, is 6.31 mₑ. At the edge's own wavevector, the next band of its spin lies 0.94 eV lower. Among the states within 0.1 eV of the edge, that vertical distance falls to about 0.70 eV. The other spin's edge lies about 0.24 eV lower.", "The gap of these bands, 0.47 eV, is well under HSE06's, 1.11, so their edges may be other states than the real ones, or have other shapes.", "The remaining notes are on the crystal's structure and ground state.", "The magnetic order is undecided, since the lowest states are too close to rank with confidence.", "The gap depends on the order: in r²SCAN and on the same k-points, another state, with opposed spins and no net moment, has a gap that is 0.09 eV wider.", "In r²SCAN, a gap as narrow as this crystal's is often half the real one, or less."], "on_the_method": {"known_error": "We have no test on magnets or on bands as narrow as its electrons' and holes', whose masses depend strongly on the functional, and whose real carriers often hop as small polarons."}}, "run_times": {"this_property": ["r²SCAN single point with band energies, 4 runs (12 atoms, 224 k-points, spin-polarised): from 15 s to 33 s (both of those: bands at 320 k-points) on 16 vCPUs, summing to 96 s.", "BoltzTraP2, band interpolation and Boltzmann transport (12 atoms, 3 bands, 404 irreducible k-points): 6 s on 4 vCPUs (AMD EPYC).", "Together these used 26 vCPU-minutes."]}}